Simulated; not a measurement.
{"formula": "Ti5ZnAl3", "space_group": "P6_3/mcm", "property": "altermagnetism and spin splitting", "method": {"name": "r²SCAN", "program": "dft", "known_error": "Its classing of a given order agreed with a second analysis for all 137 antiferromagnets in our tests, so it is as sure as the calculated order and structure."}, "caution": "The crystal's structure or ground state is in some doubt; see the notes after the results.", "structure": {"cell": {"a": 7.869, "c": 5.423}, "sites": [["Ti", "4d", "1/3", "2/3", 0], ["Ti", "6g", 0.3003, 0, 0.25], ["Zn", "2b", 0, 0, 0], ["Al", "6g", 0.6356, 0, 0.25]], "relaxed_in": "r²SCAN", "starting_structure": "a calculated one from the Alexandria database"}, "values": {"is_altermagnet": false, "largest_spin_moment_within_a_sphere_μB": 0.39}, "ground_state": {"method": "r²SCAN", "program": "dft", "energy_above_hull_meV_per_atom": 29, "magnetic_order": "antiferromagnetic"}, "notes_on_the_results": {"notes": ["In the calculated order, spins are parallel out to 2.71 Å, and opposed in all of the Ti1–Ti1 pairs at 4.54 Å and in all at 5.29 Å. An element's sites are numbered as they come in the structure. The real crystal's pattern can be another.", "It isn't an altermagnet, since an inversion takes one spin's atoms to the other's, which makes the two spins' bands the same at every k-point. None of the orders that were searched is one.", "The remaining notes are on the crystal's structure and ground state.", "DFT often gives a metal weak moments that the real one lacks, so this one's may not be real."]}}